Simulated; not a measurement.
{"formula": "C7H4FeN2O6", "space_group": "Pna2_1", "property": "magnetic ordering temperature, exchange couplings and magnons", "method": {"name": "r²SCAN+rVV10 fit to collinear orders' energies, with a classical Monte Carlo", "program": "The DFT code and UppASD 6.0.2", "known_error": "On insulators in our tests, it came within a quarter of the measured ordering temperature for 8 of 17, and was mostly too high."}, "notes": ["These values belong to the calculated collinear order, which may well not be the real one, and another order would have others.", "The couplings are from the energies of collinear orders, with the relaxed crystal held. 15 runs were made, in cells of up to 160 atoms. The k-meshes have 12 to 24 points.", "The magnons are from linear spin-wave theory without anisotropy.", "The Curie–Weiss temperature is much rougher than an ordering temperature, and can have the wrong sign where couplings compete.", "A coupling's neighbours are the number of such pairs that an atom of its first site has, on average.", "With the same couplings, quantum spins S would have mean-field and Curie–Weiss temperatures (S + 1)/S times as large as these classical ones.", "For Cr, Mn, Fe and Ni, r²SCAN's couplings are about 1.2 to 2.2 times too strong (judging by Alaei et al., arXiv:2504.15764). Classical spins order too low, which partly hides that in the temperature.", "The remaining notes are on the crystal's structure and ground state.", "Without a U, the gap in r²SCAN+rVV10 of a compound with moments on an open d shell can be several times too narrow.", "r²SCAN+rVV10 can choose the wrong magnetic order, or give one to a crystal that really has none."], "caution": "Some of these results are doubtful; see the notes after them.", "values": {"neel_temperature_K": 8.7, "mean_field_temperature_K": 52, "curie_weiss_temperature_K": -52, "model_keeps_the_order": true, "magnon_bandwidth_meV": 6.8, "fastest_magnon_speed_km_per_s": 4.5, "slowest_magnon_speed_km_per_s": 0.29, "mean_spins_with_what_they_induce_μB": {"Fe": 4.0}, "chief_couplings": [{"pair": "Fe–Fe", "distance_Å": 5.41, "neighbours": 2, "spins": "opposed", "J_meV": -6.64}, {"pair": "Fe–Fe", "distance_Å": 6.19, "neighbours": 2, "spins": "opposed", "J_meV": 0.04}, {"pair": "Fe–Fe", "distance_Å": 7.07, "neighbours": 2, "spins": "opposed", "J_meV": -0.13}, {"pair": "Fe–Fe", "distance_Å": 7.58, "neighbours": 2, "spins": "parallel", "J_meV": 0.06}, {"pair": "Fe–Fe", "distance_Å": 7.58, "neighbours": 2, "spins": "parallel", "J_meV": 0.0}, {"pair": "Fe–Fe", "distance_Å": 8.49, "neighbours": 2, "spins": "parallel", "J_meV": 0.01}, {"pair": "Fe–Fe", "distance_Å": 8.96, "neighbours": 2, "spins": "parallel", "J_meV": -0.01}]}, "structure": {"cell": {"a": 8.958, "b": 8.493, "c": 11.486}, "sites": [["Fe", "4a", 0.109, 0.0718, 0.0016], ["C", "4a", 0.014, 0.6487, 0.2017], ["C", "4a", 0.0067, 0.8017, 0.1622], ["C", "4a", 0.106, 0.5435, 0.142], ["C", "4a", 0.1307, 0.7392, 0.5656], ["C", "4a", 0.1792, 0.8086, 0.4473], ["C", "4a", 0.1679, 0.7364, 0.015], ["C", "4a", 0.2514, 0.2945, 0.4119], ["O", "4a", -0.0199, 0.1963, 0.1136], ["O", "4a", 0.0923, 0.9092, 0.4029], ["O", "4a", 0.1638, 0.2032, 0.3519], ["O", "4a", 0.204, 0.6259, 0.6044], ["O", "4a", 0.2007, 0.2602, 0.9055], ["O", "4a", 0.267, 0.4347, 0.3839], ["N", "4a", 0.0845, 0.8485, 0.0678], ["N", "4a", 0.1822, 0.5875, 0.0479], ["H", "4a", 0.0605, 0.1095, 0.7051], ["H", "4a", 0.0501, 0.3871, 0.7769], ["H", "4a", 0.117, 0.4222, 0.1701], ["H", "4a", 0.1596, 0.0921, 0.3795]], "relaxed_in": "r²SCAN+rVV10", "starting_structure": "a measured one from the Crystallography Open Database"}, "ground_state": {"method": "r²SCAN+rVV10", "program": "dft", "energy_above_hull_meV_per_atom": 198, "magnetic_order": "antiferromagnetic"}, "notes_on_the_results": {"notes": ["They are fitted to E = −Σ J e·e over pairs of unit vectors, so a positive J favours parallel spins. There are 7 couplings, out to 9.0 Å, which take in those of longer bonds. The fit misses the energies by 0.00 meV per spin, where those energies span 14 meV per spin.", "All of one atom's couplings add up to: Fe +13.6 meV. In such a sum each counts as positive where it favours this order. In the model, parallel spins lie 13 meV per spin above this order, with the structure held.", "In the model this order is stable against every small turn, so no spiral, canting or other order lies lower.", "In one direction its order has next to no stiffness, since its layers or chains are hardly coupled or since couplings cancel, and a lone layer or chain of such spins never quite orders. So the Monte Carlo's figure is only an estimate: the temperature at which the order spreads across the finite sample that was simulated, or across one of its layers. Whether and where the real crystal orders would depend on its anisotropy and on quantum fluctuations, which are left out.", "The remaining notes are on the crystal's structure and ground state.", "Its volume ends 7% smaller and its cell's b ends 7% shorter than in the measured structure from which it began. The calculation leaves out thermal and zero-point expansion."]}, "run_times": {"this_property": ["r²SCAN+rVV10 single point, 15 runs (spin-polarised): from 46 s (80 atoms, 24 k-points) to 2.6 min (160 atoms, 12 k-points) on 16 vCPUs (Intel Xeon), summing to 25 min.", "UppASD, classical Heisenberg Monte Carlo temperature scan with the model's ground state and spin waves (4 spins and 28 couplings per cell, supercells of some thousands of spins): 36 s on 16 vCPUs (AMD EPYC).", "Together these used 7.0 vCPU-hours."]}}